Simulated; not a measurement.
{"formula": "Mg2IrAu", "space_group": "Fm-3m", "property": "orbital make-up of the electronic states", "method": {"name": "r²SCAN, with Löwdin's projections of the states", "program": "our DFT code", "known_error": "In our tests on 61 crystals, our DFT code and VASP agreed within 0.05 eV on a centre and 1 point on a share nine times in ten, but another choice of orbitals often changes a share by 10 to 60% of itself, and typically moves a centre by 0.1 eV, or by 0.3 for an early metal's d and 0.7 for a metal's p."}, "notes": ["Our DFT code projects the states on free atoms' orbitals, made orthogonal by Löwdin's method, and our own script averages over energy, so counts and shares are approximate.", "A shell's centre is the mean energy of the middle 80% of its filled states, over all its element's atoms, and its marks are the means around their 10% and 90% points. Its count includes its share of the bonds, so a formally empty shell has one too.", "Energies are from the Fermi level, and states are counted down to −12 eV. A shell may have gaps between its marks, so its centre is a mean and needn't be a level. Weight in a distant band can pull a mark far out, and the centre too.", "Densities of states are of both spins, and are converged to about 5%, except beside narrow peaks and in dips. Those at the Fermi level are averaged over about 0.1 eV, so beside a steep edge they take in its tail.", "These states are calculated without spin–orbit coupling, which would split Au 5d and Ir 5d."], "caution": "Some of these results are doubtful; see the notes after them.", "values": {"filled_shells": {"Ir 5d": {"electrons_per_atom": 8.7, "centre_eV": -2.14, "lower_mark_eV": -4.2, "upper_mark_eV": -1.2}, "Au 5d": {"electrons_per_atom": 9.8, "centre_eV": -5.34, "lower_mark_eV": -6.0, "upper_mark_eV": -3.8}}, "states_at_the_fermi_level_per_eV_per_atom": 0.36, "mean_states_per_eV_per_atom_in_ranges_from_the_fermi_level": {"−1.5 to 0 eV": 0.41, "−0.3 to 0 eV": 0.31, "0 to 0.3 eV": 0.33, "0 to 1.5 eV": 0.31}, "shares_at_the_fermi_level_percent": {"Ir 5d": 40, "Au 5d": 9, "the rest": 51}, "states_at_the_fermi_level_per_eV_per_atom_of_its_element": {"Ir 5d": 0.58, "Au 5d": 0.13}}, "structure": {"cell": {"a": 6.323}, "sites": [["Mg", "8c", 0.25, 0.25, 0.25], ["Ir", "4a", 0, 0, 0], ["Au", "4b", 0.5, 0.5, 0.5]], "relaxed_in": "r²SCAN", "starting_structure": "a calculated one from the Alexandria database"}, "ground_state": {"method": "r²SCAN", "program": "our DFT code", "energy_above_hull_meV_per_atom": 56, "magnetic_order": "none"}, "notes_on_the_results": {"notes": ["Within 1.5 eV of the Fermi level the density of states, per eV and atom and averaged over about 0.1 eV, is highest (0.81) at the lower end of that range. Within 1.5 eV of the Fermi level it is lowest (0.20) at −0.55 eV.", "The rest of the states lies in shells that aren't named, such as most elements' outer s, or in no orbital, as between the atoms. At the Fermi level it is so large that the named shells are a poor description. Most metals' empty p shells aren't projected on, so their neighbours' counts and shares take in part of that weight.", "The remaining notes are on the crystal's structure and ground state.", "The crystal lies 56 meV per atom above another structure of this formula, one from Alexandria in space group P4/mmm."]}, "run_times": {"this_property": ["Our DFT code, r²SCAN single point with density of states (4 atoms, 10×10×10 k-mesh, 18×18×18 k-mesh for the density of states): 13 s on 4 vCPUs (Intel Xeon)."]}}